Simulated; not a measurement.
{"formula": "CuAs2F8", "space_group": "C2/m", "property": "relaxed structure and formation energy", "method": {"name": "r²SCAN+rVV10", "program": "dft", "known_error": "On crystals of molecules or chains in our tests, it missed measured formation enthalpies by 0.07 eV per atom and volumes by 3% on average; but in 131 F-rich crystals, r²SCAN+rVV10, mostly without a U, made every volume smaller than the measured one, by 6% on average. Its competing phases and elements may have used any of our builds. Put on one zero, their energies agreed within 0.13 meV per atom in nine of ten, but about one magnetic run in fifty ended in another state."}, "notes": ["A learned potential took the relaxation's first steps, and DFT finished it. No distortion of lower symmetry was looked for, except any that an order of spins or orbitals brings, so the crystal may be unstable against one.", "The hull is built from a list of measured and predicted phases of these elements, in the same method. Most of those were relaxed by a learned potential and then loosely by DFT, which in a few left the potential's cell as it was.", "In our tests the cohesive energies of 22 transition metals missed by 0.4 eV per atom on average, and a compound carries its elements' errors in proportion.", "A label such as F1 counts that element's sites, in the structure's order.", "The formation energy is relative to fcc Cu, grey As and F₂ molecules.", "Our list of phases has no other structure of this formula, so none was compared.", "Its gap is called direct or indirect in the zone of the magnetic cell, which is twice as large as the crystal's primitive cell and folds its bands.", "Without a U, the gap in r²SCAN+rVV10 of a compound with moments on an open d shell can be several times too narrow.", "r²SCAN+rVV10 can choose the wrong magnetic order, or give one to a crystal that really has none."], "caution": "Some of these results are doubtful; see the notes after them.", "structure": {"cell": {"a": 9.407, "b": 7.562, "c": 4.753, "beta": 101.52}, "sites": [["Cu", "2a", 0, 0, 0], ["As", "4i", 0.2858, 0, 0.4839], ["F", "4i", 0.1149, 0, 0.7393], ["F", "4i", 0.393, 0, 0.218], ["F", "8j", 0.1668, 0.1618, 0.2824]], "relaxed_in": "r²SCAN+rVV10", "before_relaxation": {"source": "a calculated one from the Alexandria database", "space_group": "C2/m", "cell": {"a": 9.49, "b": 7.66, "c": 4.968, "beta": 100.68}, "sites": [["Cu", "2a", 0, 0, 0], ["As", "4i", 0.2809, 0, 0.488], ["F", "4i", 0.1231, 0, 0.7563], ["F", "4i", 0.3952, 0, 0.2355], ["F", "8j", 0.1621, 0.1629, 0.2908]]}}, "values": {"formation_energy_eV_per_atom": -2.056, "energy_above_hull_meV_per_atom": 120, "cohesive_energy_eV_per_atom": 3.63, "band_gap_eV": 1.94, "gap_is_direct": false, "least_direct_gap_eV": 1.97, "density_g_per_cm3": 3.66, "volume_Å3_per_atom": 15.06, "magnetic_order": "antiferromagnetic", "kind_of_order_is_decided_in_this_method": true, "net_moment_μB_per_formula_unit": 0.0, "dimensions_of_bonding": 1, "is_polar": false, "nearest_neighbours_Å": {"As–F": 1.77, "Cu–F": 1.8}, "neighbours": {"Cu": "6 F (2 at 1.80 and 4 at 2.22 Å, the nearest two 180° apart)", "As": "4 F (1 at 1.77, 2 at 1.80 and 1 at 2.20 Å) [AsF₃ trigonal pyramid]", "F1": "1 Cu at 1.80 Å and 1 As at 2.20 Å (Cu–F–As 170°)", "F2": "1 As at 1.77 Å", "F3": "1 As at 1.80 Å and 1 Cu at 2.22 Å (As–F–Cu 104°)"}, "lowest_mixture_of_other_formulas": [{"formula": "AsF3", "space_group": "Pna2_1", "share_of_atoms": 0.727, "formation_energy_eV_per_atom": -2.296, "structure_is_from": "the Materials Project"}, {"formula": "CuF2", "space_group": "P2_1/c", "share_of_atoms": 0.273, "formation_energy_eV_per_atom": -1.855, "structure_is_from": "the Materials Project"}], "energy_above_that_mixture_meV_per_atom": 120}, "notes_on_the_results": {"notes": ["In a separate calculation of its elastic constants at 0 K, a strain lowered the structure's energy, so it came out mechanically unstable. These values are for it undistorted.", "Through its 6 F, Cu shares edges with 2 As, and corners with 2 As. Through its 4 F, As shares an edge with 1 Cu, and a corner with 1 Cu.", "The strongest bonds, judged by their lengths, form chains, and the shortest contact between those is F–F at 2.69 Å."]}, "run_times": {"relaxation_and_ground_state": ["The learned potential PET-MAD, first guess at the structure, which DFT may not use (11 atoms): 13 s on 4 vCPUs (Intel Xeon).", "r²SCAN+rVV10 single point, 7 runs: from 5 s (11 atoms, 36 k-points, light settings) to 10 s (11 atoms, 64 k-points, spin-polarised, light settings) on 4 vCPUs (AMD EPYC), summing to 56 s.", "r²SCAN+rVV10 single point, 4 runs (22 atoms, spin-polarised, light settings): from 4 s (24 k-points) to 9 s (32 k-points) on 16 vCPUs (AMD EPYC), summing to 25 s.", "r²SCAN+rVV10 relaxation, 4 runs (spin-polarised): from 9 s (11 atoms, 240 k-points, 2 steps) to 18 s (22 atoms, 120 k-points, 2 steps) on 16 vCPUs (AMD EPYC), summing to 52 s.", "r²SCAN+rVV10 single point with band energies, 2 runs (22 atoms, 120 k-points, spin-polarised): 21 s (bands at 53 k-points) and 28 s (bands at 76 k-points) on 16 vCPUs (AMD EPYC).", "Together these used 38 vCPU-minutes."]}}